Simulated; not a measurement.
{"formula": "WPt6Cu", "space_group": "P4/mmm", "property": "electric field gradients and quadrupole couplings", "method": {"name": "r²SCAN", "program": "dft", "known_error": "These runs use's own PAW data, which differ from the ground state's."}, "notes": ["The gradients are for atoms at rest. Vzz is the tensor's principal value of largest size. A coupling is the size of eQVzz/h, for the isotope's tabulated quadrupole moment Q (Stone, IAEA, INDC(NDS)-0833, 2021). A site's number counts its element's sites in the structure's order.", "Spin–orbit coupling is left out, which can move the gradients at and beside W and Pt. In our tests it moved some heavy elements' by next to nothing, and Bi's in Bi₂Se₃ by over half."], "caution": "Some of these results are doubtful; see the notes after them.", "values": {"sites": {"W": {"Vzz_1e21_V_per_m2": 2.86, "asymmetry": 0.0}, "Pt1": {"Vzz_1e21_V_per_m2": -4.67, "asymmetry": 0.0, "Vzz_axis": "along c"}, "Pt2": {"Vzz_1e21_V_per_m2": 0.65, "asymmetry": 0.0, "Vzz_axis": "along c"}, "Pt3": {"Vzz_1e21_V_per_m2": -6.77, "asymmetry": 0.3, "Vzz_axis": "at right angles to c"}, "Cu": {"Vzz_1e21_V_per_m2": 2.58, "asymmetry": 0.0, "isotope": "63Cu", "quadrupole_coupling_size_MHz": 13.7, "highest_NQR_line_MHz": 6.87}}}, "structure": {"cell": {"a": 3.932, "c": 7.679}, "sites": [["W", "1a", 0, 0, 0], ["Pt", "1c", 0.5, 0.5, 0], ["Pt", "1d", 0.5, 0.5, 0.5], ["Pt", "4i", 0, 0.5, 0.2477], ["Cu", "1b", 0, 0, 0.5]], "relaxed_in": "r²SCAN", "starting_structure": "a calculated one from the Open Quantum Materials Database"}, "ground_state": {"method": "r²SCAN", "program": "dft", "energy_above_hull_meV_per_atom": 29, "magnetic_order": "none"}, "notes_on_the_results": {"notes": ["At Pt2, a coarser mesh of k-points changes the gradient by 15%.", "By Löwdin's projections in the DFT code, Pt1's d orbitals hold 8.90 electrons, and dxy + dx²−y² − (dxz + dyz)/2 − dz² is −0.08, with z along the axis of Vzz; Pt2's d orbitals hold 9.03 electrons, and dxy + dx²−y² − (dxz + dyz)/2 − dz² is +0.13, with z along the axis of Vzz; Pt3's d orbitals hold 8.93 electrons, and dxy + dx²−y² − (dxz + dyz)/2 − dz² is −0.01, with z along the axis of Vzz. These counts move charge from anions to cations, so they compare only between sites with like neighbours, and to about 0.03 electron. A positive imbalance makes Vzz more positive, but uneven p orbitals, which aren't counted, often outweigh it.", "The gradient at Pt1, Pt2 and Pt3 is what is left of large parts that cancel.", "At W and Cu, a coarser mesh of k-points may change the gradient by up to a quarter, or by 0.04 × 10²¹ V/m² where it is small.", "We haven't compared a gradient at W, Pt1, Pt2 and Pt3 with measurement, so the known error doesn't cover it.", "The remaining notes are on the crystal's structure and ground state.", "The crystal lies 29 meV per atom above another structure of this formula, one built by analogy with a form of UPt₆Cu, in space group P4/mmm too but with its atoms arranged differently."]}, "run_times": {"this_property": ["r²SCAN single point with electric field gradients (8 atoms, 3,388 k-points): 59 s on 4 vCPUs (Intel Xeon).", "r²SCAN single point with electric field gradients on a coarser k-mesh as a check (8 atoms, 1,536 k-points): 44 s on 4 vCPUs (Intel Xeon).", "r²SCAN single point (8 atoms, 810 k-points): 27 s on 4 vCPUs (AMD EPYC).", "Together these used 8.7 vCPU-minutes."]}}